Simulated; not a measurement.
{"formula": "CaSnO2S", "space_group": "P4mm", "property": "band gap", "method": {"name": "HSE06, without phonons or spin–orbit coupling, but for the values that name the coupling", "program": "dft", "known_error": "In our tests on 150 semiconductors to which it gave 1 to 4 eV, HSE06 missed the measured gap by 0.3 eV on average, and was up to about 1 eV too narrow in ionic ones."}, "notes": ["The change that spin–orbit coupling makes to the gap is from HSE06 made self-consistent with it."], "structure": {"cell": {"a": 3.842, "c": 5.791}, "sites": [["Ca", "1a", 0, 0, 0], ["Sn", "1b", 0.5, 0.5, 0.3708], ["O", "2c", 0.5, 0, 0.2438], ["S", "1b", 0.5, 0.5, 0.7784]], "relaxed_in": "r²SCAN", "starting_structure": "a calculated one from the Open Quantum Materials Database"}, "values": {"band_gap_eV": 1.81, "gap_type": "indirect", "valence_top_at": "X", "conduction_bottom_at": "Γ", "least_direct_gap_eV": 1.9, "least_direct_gap_at": "Γ", "band_gap_with_spin_orbit_eV": 1.81, "least_direct_gap_with_spin_orbit_eV": 1.87}, "ground_state": {"method": "r²SCAN", "program": "dft", "energy_above_hull_meV_per_atom": 22, "band_gap_eV": 1.19, "band_gap_with_spin_orbit_eV": 1.2, "magnetic_order": "none"}, "run_times": {"this_property": ["HSE06 single point with band energies, 2 runs (5 atoms): 7 s (75 k-points, bands at 1 k-point) and 21 s (245 k-points, bands at 6 k-points) on 16 vCPUs (AMD EPYC).", "HSE06+SOC single point with band energies (5 atoms, 75 k-points, bands at 1 k-point): 40 s on 16 vCPUs (AMD EPYC).", "Together these used 18 vCPU-minutes."]}}